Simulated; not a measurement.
{"formula": "Cu3Sb", "space_group": "Pmmn", "property": "Seebeck coefficient against doping and temperature", "of": {"carriers": "electrons"}, "method": {"name": "Boltzmann equation at a constant relaxation time, on HSE06's bands with spin–orbit coupling, as our own script fitted them to its levels and r²SCAN's", "program": "The DFT code and BoltzTraP2 26.3.1", "known_error": "In our tests on five undoped semimetals at 300 K, it had the wrong sign in two, and missed the measured coefficients by 8 to 79 μV/K, while it gave another, Fe₂VAl, a false gap of about 1 eV. In later tests with the DFT code on ScAs and WSi₂, whose bands overlap by over 1 eV, it had the right signs, and missed their small coefficients by up to 7 μV/K. Our only test on a doped crystal whose bands overlap by over 0.1 eV in r²SCAN was Cu₃SbSe₄, which is really a semiconductor, and there it missed measured coefficients by up to 370 μV/K."}, "notes": ["Each mass is that of one parabolic band with as many electrons and the same conductivity or Seebeck coefficient. Those are of the electrons alone, and count the undoped crystal's own among them.", "The values without an axis are for grains of all orientations side by side.", "While one sign of carrier conducts, the coefficient depends on how the relaxation time changes with energy, and not on its length. The second set of values has scattering in proportion to the density of states, which in doped crystals missed measurements by more, nearly always falling short, and sometimes had the wrong sign. Among undoped semimetals it had the measured sign in CoSi, NbP, NbAs, TaAs and ScAs, but on r²SCAN's bands not in Fe₂VAl.", "Doping only moves the Fermi level in the static crystal's bands, which is crude at 10²¹ per cm³. Phonon drag and polarons are left out, and whether the crystal can be so doped or so heated isn't calculated.", "The remaining notes are on the crystal's structure and ground state.", "A real form can lie above another if it is made at high pressure or temperature. DFT can also misrank two forms, as r²SCAN puts rutile above anatase, and hcp Co above bcc."], "caution": "Some of these results are doubtful; see the notes after them.", "values": {"seebeck_coefficient_microvolt_per_K": null}, "structure": {"origin_choice": 2, "cell": {"a": 4.243, "b": 5.447, "c": 5.054}, "sites": [["Cu", "2a", 0.25, 0.25, 0.2171], ["Cu", "4e", 0.25, 0.504, 0.6452], ["Sb", "2b", 0.25, 0.75, 0.1594]], "relaxed_in": "r²SCAN", "starting_structure": "a calculated one from the Materials Project"}, "ground_state": {"method": "r²SCAN", "program": "dft", "energy_above_hull_meV_per_atom": 101, "magnetic_order": "none"}, "notes_on_the_results": {"notes": ["The interpolation misses further points by about 29 meV, which is more than our check allows. So the figures are only a guide, and aren't counted as this crystal's values.", "The bands are r²SCAN's, corrected by a fit to HSE06's own levels at 66 k-points. Near the edges the fit misses a point that is left out of it by about 29 meV, on average.", "The bands have an overlap of 1.27 eV, against an overlap of 1.05 eV in r²SCAN with spin–orbit coupling. A narrow gap or an overlap can change much with the method, and these results with it. HSE06 was made self-consistent on a thin k-mesh, which can widen a narrow gap by about 0.05 eV.", "Within 0.3 eV of their bottom, the conduction bands have minima at a point near k = (0.23, 0, 0.17) (4 valleys) and at a point near k = (0.13, 0.31, 0) (4 valleys, 0.20 eV higher). Here k is in the reciprocal axes of the conventional cell. Valleys with a barrier of under 15 meV between them count as one.", "BoltzTraP2 interpolated the bands from 847 k-points that symmetry leaves distinct, and misses further points in and around the overlap by about 29 meV.", "If the real crystal has a gap, even HSE06 may leave it too narrow or closed, since the structure was relaxed without one, which can move the bonds that set it.", "The undoped crystal's own electrons and holes change the coefficient by 10 μV/K or more up to 10²¹ per cm³ at 300 K, up to 10²¹ at 600 K and up to 10²¹ at 900 K, and the second set's often at heavier doping and lower temperature too. Those values hang on the overlap, and on giving electrons and holes the same relaxation time.", "The undoped values hang on the overlap, and the coefficient above all on the assumption that electrons and holes have the same relaxation time. At 300, 600 and 900 K the two sets disagree even in its sign, so the bands alone don't settle it.", "The highest power factor is sought among the dopings of 10¹⁷ to 10²¹ per cm³ that give the coefficient the carriers' own sign, and leave the Fermi level within 0.5 eV of the overlap. At 300, 600 and 900 K its coefficient is under 100 μV/K in size, so the carriers' own conduction of heat would leave a poor thermoelectric.", "The remaining notes are on the crystal's structure and ground state.", "Another structure of this formula, one built by analogy with a form of Cu₃As, in space group I-43d, lies 11 meV per atom below the crystal."]}, "run_times": {"this_property": ["r²SCAN+SOC single point with band energies, 15 runs (8 atoms, 420 k-points): from 16 s (bands at 12 k-points) to 28 s (bands at 86 k-points) on 16 vCPUs (AMD EPYC), summing to 6.0 min.", "Gaussian-process model of a hybrid's correction to the bands, 5 runs: 1 to 2 s each on 4 vCPUs (AMD EPYC), summing to 9 s.", "HSE06+SOC single point with band energies, 4 runs (8 atoms, 36 k-points, light settings): from 48 s (bands at 12 k-points) to 61 s (bands at 18 k-points) on 16 vCPUs (AMD EPYC), summing to 3.5 min.", "BoltzTraP2, band interpolation and Boltzmann transport (8 atoms, 8 bands, 847 irreducible k-points): 42 s on 4 vCPUs (AMD EPYC).", "BoltzTraP2, band interpolation and search for valleys (8 atoms, 8 bands, 847 irreducible k-points): 36 s on 4 vCPUs (AMD EPYC).", "Together these used 2.6 vCPU-hours."]}}